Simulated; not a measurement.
{"formula": "BiCdS2Br", "space_group": "C2/m", "property": "point defect", "of": {"defect": "Sn on Bi's site"}, "method": {"name": "HSE06 supercell at one k-point, with the atoms held where r²SCAN left them after a search in PBEsol, and corrected for its size", "program": "VASP 6.6.1, with our DFT code for the band gap and the permittivities, and pydefect 0.10.1 for the correction"}, "notes": ["Charges from +1 to −1 were calculated, in a supercell of 50 atoms whose images lie 9.7 Å apart. There, at one mean-value k-point, away from Γ, VASP relaxed nine defect structures with PBEsol, and then, with r²SCAN, the best at each charge that the defect held. A relaxation stops, often at its first step in the second functional, once it is predicted to gain under 4 meV more in the first or 8 meV in the second, and that gain is counted. One that runs out of steps may have up to 50 meV left. The size correction (after Kumagai and Oba) uses a static permittivity of 15 to 53 by axis.", "Only the nearest neighbours are listed, so longer bonds may be left out.", "In such a compound of Bi, HSE06's gap may be too wide as well as too narrow, and the levels' depths err with it.", "The remaining notes are on the crystal's structure and ground state.", "Without spin–orbit coupling, the gap in r²SCAN of a compound of Pb, Bi or Po can be far wider than the real one, as it is in PbTe and Bi₂Te₃.", "With spin–orbit coupling a gap in r²SCAN is usually too narrow, so it needn't be nearer the real one than the gap without."], "values": {"host_band_gap_eV": 2.58, "stable_charges": [1, -1], "transition_levels": [{"charges": "+1/-1", "above_valence_band_eV": 1.14, "below_conduction_band_eV": 1.44}]}, "structure": {"cell": {"a": 13.073, "b": 4.03, "c": 9.656, "beta": 91.58}, "sites": [["Bi", "4i", 0.283, 0, 0.1941], ["Cd", "2a", 0, 0, 0], ["Cd", "2c", 0, 0, 0.5], ["S", "4i", 0.0812, 0, 0.7564], ["S", "4i", 0.3563, 0, 0.9464], ["Br", "4i", 0.3625, 0, 0.57]], "relaxed_in": "r²SCAN", "starting_structure": "a measured one from the Crystallography Open Database"}, "ground_state": {"method": "r²SCAN", "program": "our DFT code", "energy_above_hull_meV_per_atom": 0, "magnetic_order": "none"}, "notes_on_the_results": {"notes": ["VASP then ran HSE06 on four of the defect's structures and on the perfect cell, with the atoms held. Those are the states that were stable in r²SCAN or might become so, and the hybrid hasn't tested any other charge. The valence-band top is the perfect cell's highest level, moved by r²SCAN's step from its k-point to the true top, and the gap of 2.6 eV is HSE06's by our DFT code. These values leave out spin–orbit coupling, which narrows the ground state's gap by 0.43 eV.", "As the Fermi level rises through the gap, the defect's charge goes from +1 to −1. (+1/−1) lies 1.14 eV above the valence-band top and 1.44 eV below the conduction-band bottom. It takes more than one electron at once (negative U), and there the charge 0 lies 0.13 eV higher.", "Counting from the valence-band top, the study from r²SCAN's energies, in the same gap, has (+1/−1) at 1.13 eV.", "At a charge of −1, it has 5 S at 2.67 to 3.10 Å, where Bi had 5 S at 2.60 to 3.01 Å. At a charge of +1, it has 5 S at 2.40 to 2.59 Å, where Bi had 5 S at 2.60 to 3.01 Å, and lies 0.6 Å off the site."], "on_the_method": {"known_error": "Twenty donors' levels were 0.13 eV from measured ones on average, but the eight deeper than 0.1 eV were 0.3 off and the worst 1.2."}}, "run_times": {"this_property": ["Our DFT code, r²SCAN single point, 2 runs (10 atoms): 8 s (40 k-points) and 15 s (162 k-points) on 4 vCPUs (AMD EPYC).", "Our DFT code, HSE06 single point with band energies (10 atoms, 48 k-points, bands at 1 k-point): 42 s on 16 vCPUs (AMD EPYC).", "Our DFT code, r²SCAN single point with band energies (10 atoms, 96 k-points, bands at 4 k-points): 19 s on 4 vCPUs (Intel Xeon).", "Our DFT code, r²SCAN DFPT Γ-point phonons, permittivity and Born charges with their ground state (10 atoms, 60 k-points, further k-points of its own for the field's response): 53 s on 16 vCPUs (AMD EPYC).", "pydefect, finite-size charge corrections, 17 runs: 2 to 3 s each on 4 vCPUs, summing to 38 s.", "Its runs, timed or not, include those on the perfect crystal, and the semilocal search for the defect's structures."]}}